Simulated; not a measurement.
{"formula": "TaPd2", "space_group": "Immm", "property": "vacancy", "of": {"defect": "Pd vacancy", "charge": 0}, "method": {"name": "r²SCAN supercell, relaxed in a fixed cell", "program": "dft", "known_error": "In 25 pure metals the vacancy's energy was 0.3 eV from the measured one on average and up to 1.1 eV off; no alloy or metallic compound was checked, and of magnetic compounds only two oxides, whose O vacancies were 0.3 and 0.9 eV too high."}, "notes": ["It is in a supercell of 48 atoms that repeats every 9.6 Å.", "In the compound the chemical potential of Pd is at most its element's, and wherever it is lower, the vacancy costs less by as much.", "The values leave out spin–orbit coupling."], "caution": "The crystal's structure or ground state is in some doubt; see the notes after the results.", "structure": {"cell": {"a": 2.882, "b": 3.83, "c": 8.447}, "sites": [["Ta", "2a", 0, 0, 0], ["Pd", "4i", 0, 0, 0.335]], "relaxed_in": "r²SCAN", "starting_structure": "a measured one from the Crystallography Open Database"}, "values": {"formation_energy_with_its_atom_put_in_its_element_eV": 2.44, "the_same_with_no_atom_moved_eV": 2.58, "element_as": "fcc Pd (space group Fm-3m, ferromagnetic in r²SCAN, unlike the real metal; the moments lower it by about 10 meV per atom)", "change_of_net_moment_muB": 0.0}, "ground_state": {"method": "r²SCAN", "program": "dft", "energy_above_hull_meV_per_atom": 0, "magnetic_order": "none"}, "notes_on_the_results": {"notes": ["Relaxing moves the nearest atoms: 5 Ta by 0.02 Å inwards on average; 7 Pd by 0.06 Å inwards on average.", "A learned potential (PET-OMat) gave DFT its first guess, and found no other low minimum by pushing the atoms around this vacancy.", "The remaining notes are on the crystal's structure and ground state.", "Learned potentials relaxed some other structures of this formula and put them higher, and DFT didn't calculate them, so one may still be lower."]}, "run_times": {"this_property": ["The learned potential PET-OMat, relaxations of a supercell with a vacancy (47 atoms, 1 defect position): 19 s on 16 vCPUs (Intel Xeon).", "r²SCAN relaxation in a fixed cell, 2 runs (3×3×3 k-mesh, 4 steps): 28 s (48 atoms) and 40 s (47 atoms) on 16 vCPUs (AMD EPYC).", "r²SCAN single point, 5 runs: from 20 s (3 atoms, 3,072 k-points) to 1.9 min (47 atoms, 192 k-points) on 16 vCPUs (AMD EPYC), summing to 4.6 min.", "r²SCAN single point (3 atoms, 432 k-points): 4 s on 4 vCPUs (AMD EPYC).", "Together these used 97 vCPU-minutes.", "Its runs, timed or not, include those on the perfect crystal, but not any shared ones behind its element's energy."]}}